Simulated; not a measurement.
{"formula": "MgCdS2", "space_group": "P-4m2", "property": "refractive index and optical absorption", "method": {"name": "r²SCAN by independent particles, moved to HSE06's gap, without excitons, local fields, phonons or spin–orbit coupling", "program": "dft", "known_error": "In our tests on 54 crystals with direct gaps over 1.2 eV, it missed the refractive index measured below the gap by 3% on average, while Abbe numbers were about a quarter too high, and absorption near the edge was often only half the measured."}, "notes": ["The onsets share the error of HSE06's gap. In our tests on 150 semiconductors to which it gave 1 to 4 eV, HSE06 missed the measured gap by 0.3 eV on average, and was up to about 1 eV too narrow in ionic ones.", "The remaining notes are on the crystal's structure and ground state.", "The gap in r²SCAN is typically 20 to 30% too narrow, by our tests."], "values": {"refractive_index_at_long_wavelengths": 2.12, "electronic_permittivity": 4.51, "refractive_index_at_589_nm": 2.22, "birefringence_at_long_wavelengths": 0.008, "birefringence_at_589_nm": 0.004, "abbe_number": 15, "onset_of_direct_absorption_at_1_per_μm_eV": 3.03, "onset_above_band_gap_eV": 0.03, "onset_of_direct_absorption_at_10_per_μm_eV": 3.76, "direct_absorption_at_589_nm_per_μm": 0, "efficiency_of_an_ideal_solar_cell_0.5_μm_thick_by_direct_absorption_percent": 4.1}, "structure": {"cell": {"a": 4.084, "c": 11.513}, "sites": [["Mg", "2g", 0, 0.5, 0.1194], ["Cd", "2g", 0, 0.5, 0.6309], ["S", "1a", 0, 0, 0], ["S", "1d", 0, 0, 0.5], ["S", "2f", 0.5, 0.5, 0.2376]], "relaxed_in": "r²SCAN", "starting_structure": "a calculated one from the Alexandria database"}, "ground_state": {"method": "r²SCAN", "program": "dft", "energy_above_hull_meV_per_atom": 19, "magnetic_order": "none"}, "notes_on_the_results": {"notes": ["Every transition is moved up by 0.53 eV, which makes the least direct gap 3.01 eV, as in HSE06. That is also its band gap.", "The transition across r²SCAN's least direct gap, at Γ, is allowed: its Kane energy 2|p|²/m is 5.45 eV, as a mean over polarisations (8.2 across c and 0.00 along c). That is summed over the 2 transitions within about 0.03 eV of the lowest. Another strong transition lies only 0.14 eV higher, and isn't counted.", "Some polarisation reaches 1 per μm at 3.02 eV, and at 3.16 eV all of them do, a spread of 0.14 eV. By axis, it is first reached at 3.02 eV across c and 3.16 eV along c.", "Up to 10 eV, the mean ε₂, smoothed, has peaks of 6.6 at 6.4 eV, 8.5 at 7.0 eV, 7.0 at 7.7 eV and 7.3 at 8.5 eV.", "Sunlight (AM1.5G) offers 1.8 mA/cm² above the band gap of 3.01 eV, of which a film 500 nm thick on a mirror, with no reflection at its front, absorbs 1.6. With only the radiative loss of a perfect absorber with that gap, a film's efficiency would be 4.1%."]}, "run_times": {"this_property": ["HSE06 single point with band energies (8 atoms, 50 k-points, bands at 3 k-points): 17 s on 16 vCPUs (AMD EPYC).", "r²SCAN single point with independent-particle optics, 2 runs (8 atoms, 100 k-points): 10 s (1 k-point for the optics, 15 empty bands) and 96 s (36 empty bands) on 4 vCPUs (AMD EPYC).", "Together these used 12 vCPU-minutes."]}}